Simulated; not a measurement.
{"formula": "NaMnVO4", "space_group": "Pnma", "property": "altermagnetism and spin splitting", "method": {"name": "r²SCAN+U (U = 1.7 eV on Mn and 1 eV on V)", "program": "dft", "known_error": "Its classing of a given order agreed with a second analysis for all 137 antiferromagnets in our tests, so it is as sure as the calculated order and structure."}, "notes": ["The remaining notes are on the crystal's structure and ground state.", "In our tests on oxides of divalent Mn or Ni, the gap in r²SCAN with a U was mostly too narrow, by up to 1.8 eV.", "r²SCAN+U can choose the wrong magnetic order, or give one to a crystal that really has none."], "values": {"is_altermagnet": false, "largest_spin_moment_within_a_sphere_μB": 4.13, "best_other_order_less_best_altermagnet_meV_per_magnetic_atom": -1.2}, "structure": {"cell": {"a": 9.549, "b": 6.856, "c": 5.29}, "sites": [["Na", "4c", 0.1472, 0.25, 0.4859], ["Mn", "4a", 0, 0, 0], ["V", "4c", 0.3199, 0.25, 0.9801], ["O", "4c", 0.1375, 0.25, 0.9396], ["O", "4c", 0.3774, 0.25, 0.2911], ["O", "8d", 0.1149, 0.5535, 0.3265]], "relaxed_in": "r²SCAN+U (U = 1.7 eV on Mn and 1 eV on V)", "starting_structure": "a measured one from the Crystallography Open Database"}, "ground_state": {"method": "r²SCAN+U", "program": "dft", "energy_above_hull_meV_per_atom": 0, "magnetic_order": "antiferromagnetic"}, "notes_on_the_results": {"notes": ["In the calculated order, spins are opposed in all of the Mn–Mn pairs at 3.43 Å. The real crystal's pattern can be another.", "It isn't an altermagnet, since a translation takes one spin's atoms to the other's, which makes the two spins' bands the same at every k-point. Of the orders that were searched, the best altermagnet lies 1.2 meV per Mn higher."]}}